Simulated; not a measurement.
{"step": "HI* → H* + I*", "covered_by": "F*, 12 in the cell, or 11.9 a nm²", "face": "Rh(111)", "about": "Part of a network of reactions for the thermal atomic layer deposition of Rh on itself. The slab was cut from the crystal at rev-vdW-DF2's lattice (a = 3.811 Å), and is 6.6 Å thick, with its lowest 50% of atoms held. In rev-vdW-DF2's tests of this slab with Cl, CO and an adatom, a finer k-mesh than the energies' moved an energy of adsorption by up to 0.01 eV (0.6%), a wider cell (where the site was the same) by 0.04 eV (2.1%), and more held layers by 0.06 eV (3.0%), where the percentages are of those energies' mean size. The clean slab has no moment in rev-vdW-DF2, but r²SCAN+rVV10 has a magnetic state that is 3 meV an atom lower, which isn't used.", "method": "Plane-wave PAW DFT in our DFT code. rev-vdW-DF2 made the structures and vibrations, from starts that learned potentials proposed, and r²SCAN+rVV10, optB88-vdW and RPBE are single points on those structures. optB88-vdW is close kin to rev-vdW-DF2, so their agreement shows little. RPBE has no dispersion, so it binds large fragments too weakly, to the slab and to each other. A star marks what is adsorbed. Energies are electronic, with no zero-point energy unless they say so. PET-MAD ran with D3 dispersion. The slab is Rh64, with its lowest 32 atoms held, in a cell of 1.01 nm² by 22.5 Å, with a dipole correction. Its k-mesh is 2×2 shifted for structures and 3×3 shifted for energies, which are extrapolated from a Gaussian smearing of 0.2 eV. Each energy had a search for lower electronic states. rev-vdW-DF2's also tested for a magnet, and the other methods have spin only where it found one. In a bond or a structure the slab's atoms are marked (s) and the layer's (l), and z is from the slab's highest atom under the layer alone. Atoms count as bonded within 1.22 times the sum of their covalent radii plus 0.1 Å, and hollows of different stacking aren't told apart. Wavenumbers are with the slab held still, so by the reduced mass the stretch of a bond to one of its atoms is too low, by up to about half where that atom is much the lighter. The layer is held still too, so the stretch of a heavy atom's bond to one of its light atoms can be several times too low. The layer's copies are spectators, and whatever the equation names is added to them. Every structure has that same count, which stay whole on the slab but are arranged anew, and its energy is taken against the layer alone, as its own search arranged it, which needn't be the lowest way. What is added can squeeze the spectators into the rest of a small cell, which can cost more than on a wide face at this coverage. Only a metal atom that is added, bare or in a complex, may bond to spectators, and not if one of its ligands is their like. Any other bond to one counts as another species, and so as another step. Whether such a layer would form, or last at a process's temperature, isn't tested here. Each reactant and product is at its lowest found, in a cell of its own with the whole layer.", "the_layer_alone_in_rev-vdW-DF2": {"copies_by_their_bonds": {"F to 2 Rh": 6, "F to 1 Rh": 4, "F to 3 Rh": 2}}, "search": "The learned potential PET-MAD began 18 scans and 40 guesses with the bonds half made, tried tops in 80 further arrangements of the spectators, and refined the lowest. DFT tried 3 of its lowest paths, and a lower one may exist. Moves between sites, of the spectators too, are taken to be faster than the step.", "known_errors": ["Against 15 barriers of small molecules on Ru, Rh, Ir and NiAl, derived from measurements (three are those of functionals that match molecular beams, one of them RPBE), the mean absolute error was 0.41 eV (46% of the mean size) in rev-vdW-DF2, 0.50 (55%) in r²SCAN+rVV10, 0.35 (39%) in optB88-vdW and 0.16 (18%) in RPBE. On average rev-vdW-DF2 put the 7 from the gas 0.56 eV (77%) too low, the 5 splittings on the surface 0.29 eV (31%) too low and the 3 recombinations 0.28 eV (22%) too high. In rev-vdW-DF2, 29 differences between them of over 0.2 eV (0.87 on average) were 58% off, and 86% had the right sign. So rev-vdW-DF2 missed our pass mark (0.2 eV and 25%, with differences under 50% off and 85% right in sign). RPBE met it. Trends between faces are barely tested. No measured case had a halogen, a precursor or a large ligand, or was on Mo or a silicide.", "That check is of clean faces. Among spectators only two values were checked, water's binding among O on Ru and CO's barrier to burning among O on Rh (with 0.44 of a layer, against the measured 0.5), and the mean absolute error was 0.18 eV (20% of the mean size) in rev-vdW-DF2, 0.33 (37%) in r²SCAN+rVV10, 0.18 (21%) in optB88-vdW and 0.27 (30%) in RPBE. These are too few for a pass.", "A lower arrangement may exist. A fragment that is no step's reactant has seldom had such a start.", "Of 161 random states and tops on covered faces, a search twice as long from another seed found one lower by over 0.1 eV for 29 (18%), by 1.12 eV at most, and only a higher one for 25. It found one for 1 of the 2 that had none.", "In 14 random cases with no spin in the narrower cells, VASP's r²SCAN+rVV10 gave the saddles' heights over their two ends within 0.008 eV of this program's on average (1.0% of their mean size), and 0.04 eV at worst."], "outcome": "On the lowest proposed path DFT found no saddle, and its start relaxed straight to the products. The top is no stationary point: DFT relaxed it with its reacting coordinates held where PET-MAD's path was highest, and with springs on any other bond within the adsorbate that was about to part.", "top_above_the_reactants_eV": {"covered": {"r²SCAN+rVV10": 0.26, "optB88-vdW": 0.12, "RPBE": 0.02}}, "top_above_the_free_molecule_eV": {"covered": {"r²SCAN+rVV10": -0.6, "optB88-vdW": -0.46, "RPBE": 0.65, "signs": "differ, but only by RPBE's"}}, "top_above_the_products_eV": {"covered": {"r²SCAN+rVV10": 0.63, "optB88-vdW": 0.56, "RPBE": 0.57}}, "reaction_energy_eV": {"covered": {"rev-vdW-DF2": -0.57, "r²SCAN+rVV10": -0.37, "optB88-vdW": -0.44, "RPBE": -0.55, "range": "0.20 eV, 41% of their mean size (0.20 eV without RPBE)", "signs": "agree"}, "clean": {"rev-vdW-DF2": -2.03, "r²SCAN+rVV10": -2.27, "optB88-vdW": -1.93, "RPBE": -1.83}}, "rates": {"about": "By transition-state theory, at kT/h over the highest in free energy of the top and the two sides, with no tunnelling, diffusion or count of equivalent paths. Where two fragments meet, a constant is per site, and is to be multiplied by both coverages. The adsorbate's atoms vibrate harmonically on a rigid slab, with imaginary modes and those under 50 cm⁻¹ raised to that, which understates the entropy of what is loosely bound. They leave out the layer's own vibrations and the entropy of its arrangements.", "°C": [200, 300, 400], "forward": {"rev-vdW-DF2_zero_point_change_to_the_top_eV": -0.04, "rev-vdW-DF2_prefactor_over_the_top_at_300_°C_per_s": "8.6e+11", "log10_rate_constant_per_s": {"rev-vdW-DF2": [11.6, 11.6, 11.7], "r²SCAN+rVV10": [9.6, 10.0, 10.3], "optB88-vdW": [11.0, 11.2, 11.3], "RPBE": [12.1, 12.1, 12.0], "range": [2.5, 2.1, 1.7], "range_without_RPBE": [2.0, 1.6, 1.4]}}, "backward": {"rev-vdW-DF2_zero_point_change_to_the_top_eV": -0.05, "rev-vdW-DF2_prefactor_over_the_top_at_300_°C_per_s": "5.0e+12", "log10_rate_constant_per_s": {"rev-vdW-DF2": [6.3, 7.5, 8.3], "r²SCAN+rVV10": [6.5, 7.6, 8.4], "optB88-vdW": [7.2, 8.2, 8.9], "RPBE": [7.1, 8.1, 8.8], "range": [0.9, 0.7, 0.6], "range_without_RPBE": [0.9, 0.7, 0.6]}}, "from_the_gas": {"about": "Of an ideal gas that is trapped at every collision, and then either leaves or takes this step, on 15 sites a nm². It assumes a free way to where the path begins, which may be a ready hole in the layer, so the real chance may be orders of magnitude lower.", "collisions_per_site_and_s_at_10_Pa": [7100.0, 6500.0, 6000.0], "log10_chance_per_collision_if_the_way_in_is_free": {"rev-vdW-DF2": [0.0, -0.1, -0.2], "r²SCAN+rVV10": [0.0, 0.0, 0.0], "optB88-vdW": [0.0, -0.1, -0.2], "RPBE": [-10.5, -9.2, -8.2], "range": [10.5, 9.2, 8.2], "range_without_RPBE": [0.0, 0.1, 0.2]}}}, "in_rev-vdW-DF2": {"apart": {"HI*": "I to 1 Rh", "H*": "H to 3 Rh", "I*": "I to 3 Rh"}, "along_the_path": {"top": {"eV_against_the_top_on_the_structures_mesh": 0.0, "parting_I1–H2_Å": 2.32, "bonded": "I to 1 Rh; H to 2 Rh"}, "after": {"eV_against_the_top_on_the_structures_mesh": -0.2, "parting_I1–H2_Å": 2.5, "bonded": "I to 1 Rh; H to 3 Rh"}}, "at_the_top": {"bonds_to_the_slab_Å": {"I1–Rh(s)": [2.55], "H2–Rh(s)": [1.75, 1.79]}, "bader_charge_e": 0.31, "bader_charges_e": {"I1": 0.34, "H2": -0.03}, "work_function_eV": {"the_layer_alone": 8.14, "with_it": 7.41}, "wavenumbers_cm-1": "46 57 129 423 817 1060", "to_the_nearest_spectators_Å": ["H2–F(l) 2.54", "I1–F(l) 3.00", "I1–F(l) 3.03"], "structure_Å": "I1 0.00 0.00 2.57; H2 -1.49 -0.98 1.08; Rh(s) 0.24 0.06 0.03; Rh(s) -1.12 -2.28 -0.03; Rh(s) -2.45 0.05 -0.03; F(l) -3.98 -0.82 1.51; F(l) 1.33 2.59 1.85; F(l) 1.73 -2.39 1.86"}}, "notes": ["On the clean face's lowest proposed path DFT found no saddle, as it only falls towards the products, so there is no top to compare.", "In RPBE the reactant lies above the free molecule at this structure, so barriers and rates from that state mean little there."], "doubts": ["The barrier to getting through the layer from the gas has no estimate here, and may be what limits this step.", "Some of these results are doubtful; see the notes after them."], "notes_on_the_results": {"doubts": ["In rev-vdW-DF2 5 of 6 starts of HI* didn't stay as they were. The lowest of those became H* + I*, 2.26 eV below the given state, which may be short-lived.", "In rev-vdW-DF2 1 of 2 starts of HI* on the clean face didn't stay as they were. The lowest of those became H* + I*, 1.99 eV below the given state, which may be short-lived."]}, "run_times": ["a search for a fragment's layers with the learned potential PET-MAD (88 atoms): 1,709 s on 16 vCPUs (AMD EPYC).", "anneals by molecular dynamics, and relaxations with a learned potential, and not DFT (76 atoms): 104 s on one shared H100.", "relaxations with a learned potential, and not DFT (76 atoms): 2 s on one shared H100.", "rev-vdW-DF2 relaxation of a slab in our DFT code, 4 runs (76 atoms): 58 to 104 s each on 16 vCPUs (AMD EPYC).", "rev-vdW-DF2 single point on a slab in our DFT code, with a search for lower electronic states, 3 runs (76 to 78 atoms): 21 to 1,022 s each on 16 vCPUs (AMD EPYC, Intel Xeon).", "a search for a fragment's poses with the learned potential PET-MAD (66 atoms): 242 s on 16 vCPUs (AMD EPYC).", "a search for a step's saddles with the learned potential PET-MAD, 2 runs (66 to 78 atoms): 1,317 to 1,557 s each on 16 vCPUs (AMD EPYC).", "a search for a fragment's poses among spectators with the learned potential PET-MAD (78 atoms): 367 s on 16 vCPUs (AMD EPYC).", "rev-vdW-DF2 search for a saddle and its ends in our DFT code, with the learned potential PET-MAD choosing the steps (78 atoms): 6,749 s on 16 vCPUs (Intel Xeon).", "r²SCAN+rVV10 single point on a slab in our DFT code, with a search for lower electronic states, 2 runs (76 to 78 atoms): 120 to 544 s each on 16 vCPUs (AMD EPYC, Intel Xeon).", "optB88-vdW single point on a slab in our DFT code, with a search for lower electronic states, 2 runs (76 to 78 atoms): 36 to 51 s each on 16 vCPUs (AMD EPYC).", "RPBE single point on a slab in our DFT code, with a search for lower electronic states, 2 runs (76 to 78 atoms): 35 to 61 s each on 16 vCPUs (AMD EPYC).", "rev-vdW-DF2 force constants of an adsorbate by finite differences in our DFT code (78 atoms): 369 s on 16 vCPUs (Intel Xeon)."]}